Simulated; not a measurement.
{"material": "amorphous Ge₄₃Se₃₈Te₁₉", "family": "selector and phase-change alloys", "design": {"base": "Ge", "second": "Se", "second_percent": 38, "third": "Te", "third_percent": 19, "fourth": null, "fourth_percent": 0}, "nominal_atomic_percent": {"Ge": 43.0, "Se": 38.0, "Te": 19.0}, "method": "One cell of this glass, which learned potentials quenched from the melt and DFT then relaxed. One cell's values scatter about the glass's. The melts were cooled under a load, which was chosen to bring six trial glasses near their measured densities. So fast a quench leaves more disorder than a real glass has, and the composition may really crystallise or unmix. VASP then calculated the cells in r²SCAN+rVV10 at one k-point, without spin. A cell counts as relaxed if no force is over 0.15 eV/Å. A learned potential proposes how the ions follow a strain or a field, and directions in which it slides are pinned. That can leave one cell's modulus a fifth too high. The moduli are Voigt's averages, an upper bound. Neighbours are counted within 0.4 Å of the sum of their covalent radii but not across four-membered rings, and their means are over the atoms. The mean bond length averages each kind of bond's median. The formation energy is from the elements' crystals and molecules, whose runs had their own cutoff and k-meshes, with no correction. The electrons' responses are plain r²SCAN's. The spectrum is of independent electrons on a finer mesh, with the empty bands raised by HSE06's shift. Tauc's line is fitted where α is 100,000 to 400,000 per cm. The index is at 1550 nm, from that spectrum alone. The index leaves out the defects' absorption, below the Tauc gap or under 0.25 eV in r²SCAN. A nearly gapless cell's index can be a fifth from the others'.", "check_against_measurements": {"summary": "Against measurements on chalcogenide films and glasses, this method's mean error, and its root-mean-square error in a change, were: density 3% low and 4% (32 cases, and 1 with no value); Young's modulus 14% low and 20% (32 cases); index 7% high and 11% (18 cases); dielectric constant κ 4% high and 24% (8 cases, and 2 with no value); Tauc gap 22% low and 29% (27 cases). Over amorphous materials of all sorts, they were 1% high and 2% for 50 bond lengths, and 1% high and 13% for 53 coordination numbers. Between like materials the Tauc gap did no better than predicting no change. There were too few cases to judge dielectric constant κ. No formation energy or thermal conductivity was compared.", "properties": {"density": {"bar": "met", "least_change_taken_as_resolved": "10%"}, "Young's modulus": {"bar": "missed, with an error in a change of 20%, against a bar of 13% and 44% for predicting no change", "least_change_taken_as_resolved": "22%"}, "refractive index": {"bar": "missed, with an error in a change of 11%, against a bar of 3.5% and 22% for predicting no change", "least_change_taken_as_resolved": "13%"}, "mean bond length": {"bar": "missed, with an error in a change of 2.7% among films, against a bar of 2% and 22% for predicting no change", "least_change_taken_as_resolved": "4%"}, "mean coordination number": {"bar": "missed, with an error in a change of 13% (15% among films), against a bar of 10% and 69% for predicting no change", "least_change_taken_as_resolved": "17%"}}, "failed": {"Tauc gap, between like materials": "an error in a change of 29%, against a bar of 9% and 24% for predicting no change"}}, "atoms_in_the_cell": {"Ge": 43, "Se": 38, "Te": 19}, "density_g_per_cm3": 4.791, "youngs_modulus_gpa": 23.95, "mean_coordination": 2.78, "mean_bond_length_angstrom": 2.516, "formation_energy_ev_per_atom": -0.085, "static_dielectric_constant": 18.964, "refractive_index": 3.388, "tauc_gap_ev": 0.826, "bulk_modulus_gpa": 18.907, "shear_modulus_gpa": 9.291, "electronic_dielectric_constant": 10.397, "hse06_gap_between_levels_at_gamma_ev": 1.124, "failures": [], "structure_from_the_learned_potential": {"cubic_cell_side_angstrom": 14.165, "positions_angstrom": {"Ge": [[5.164, 7.75, 6.302], [12.304, 7.453, 4.181], [10.857, 10.218, 1.961], [9.571, 9.338, 12.475], [13.757, 7.607, 13.414], [11.083, 9.495, 5.545], [12.732, 7.508, 8.528], [8.721, 5.345, 0.043], [3.528, 4.181, 12.089], [8.782, 12.054, 4.408], [6.168, 13.613, 6.886], [3.219, 1.966, 8.32], [2.925, 0.889, 13.571], [3.385, 11.796, 0.928], [8.425, 12.562, 11.413], [1.965, 12.804, 11.451], [11.394, 11.224, 11.067], [10.009, 1.761, 10.685], [8.288, 4.056, 3.681], [10.625, 6.776, 7.611], [0.945, 5.806, 2.819], [6.832, 2.536, 13.004], [5.154, 12.538, 9.297], [6.157, 13.935, 3.699], [5.348, 3.931, 5.82], [12.773, 13.15, 5.159], [5.763, 8.628, 12.606], [0.014, 0.973, 7.497], [11.158, 3.438, 8.223], [5.301, 10.606, 4.671], [11.382, 4.446, 2.597], [12.823, 12.617, 2.726], [4.864, 5.578, 8.892], [3.445, 8.283, 1.432], [4.468, 9.213, 9.342], [0.373, 13.458, 1.088], [13.549, 4.608, 6.282], [13.749, 3.351, 0.24], [6.357, 3.202, 2.421], [3.994, 6.709, 12.139], [5.393, 13.17, 13.232], [11.325, 4.75, 12.111], [14.093, 11.369, 8.465]], "Se": [[4.408, 3.169, 3.783], [5.47, 2.465, 7.703], [11.223, 5.58, 5.583], [6.419, 7.557, 8.336], [4.172, 11.684, 11.753], [10.04, 2.542, 3.511], [1.827, 2.366, 6.449], [7.602, 4.626, 5.887], [10.985, 11.908, 6.178], [6.418, 0.97, 1.638], [6.589, 11.825, 2.723], [8.793, 3.555, 11.702], [9.564, 1.491, 8.425], [4.339, 13.602, 5.157], [12.539, 1.271, 5.631], [11.353, 3.375, 0.198], [9.402, 8.698, 7.139], [5.564, 3.458, 11.136], [12.141, 2.859, 10.592], [1.109, 11.623, 13.887], [13.423, 6.906, 1.622], [3.815, 5.704, 6.446], [3.199, 3.18, 0.073], [12.626, 12.792, 9.534], [13.152, 10.253, 2.684], [9.578, 5.228, 8.988], [9.305, 9.595, 3.637], [9.264, 11.196, 9.718], [7.731, 0.571, 5.261], [3.075, 7.101, 9.907], [10.686, 8.486, 0.374], [5.746, 8.428, 0.914], [6.181, 8.147, 4.285], [3.244, 6.102, 2.35], [0.499, 6.711, 5.004], [6.328, 4.59, 0.419], [14.072, 5.584, 8.511], [3.054, 13.784, 8.872]], "Te": [[0.142, 5.104, 12.53], [0.937, 12.715, 6.374], [6.614, 0.15, 10.804], [13.726, 9.309, 6.953], [1.604, 10.455, 10.157], [7.587, 11.276, 13.506], [7.28, 11.149, 6.545], [2.663, 10.184, 2.994], [10.512, 12.76, 1.531], [3.366, 9.476, 6.886], [9.092, 6.269, 2.575], [2.239, 8.421, 13.265], [12.179, 8.5, 10.838], [0.363, 3.249, 2.751], [7.978, 7.153, 12.168], [1.918, 3.227, 10.24], [10.367, 14.019, 12.375], [2.676, 0.075, 2.062], [0.026, 1.014, 13.246]]}}, "structure_relaxed_by_dft": {"cubic_cell_side_angstrom": 14.363, "positions_angstrom": {"Ge": [[5.27, 7.967, 6.4], [12.396, 6.798, 4.285], [11.09, 10.333, 1.892], [9.738, 9.444, 12.577], [13.955, 7.498, 13.518], [11.435, 9.357, 5.355], [12.873, 7.529, 8.803], [8.603, 5.39, 0.003], [3.443, 4.402, 11.968], [9.099, 12.126, 4.404], [6.546, 13.73, 6.886], [3.292, 1.951, 8.265], [2.827, 0.81, 13.618], [3.562, 12.081, 0.887], [8.48, 12.745, 11.55], [2.435, 13.271, 11.144], [11.463, 11.488, 10.988], [10.12, 1.665, 11.025], [8.338, 4.197, 3.79], [10.765, 6.84, 7.856], [0.965, 5.959, 2.778], [5.887, 2.717, 13.461], [5.662, 12.873, 9.225], [6.459, 14.174, 3.786], [5.376, 4.123, 5.943], [13.042, 13.204, 5.239], [5.842, 8.883, 12.775], [14.218, 1.526, 7.407], [11.115, 3.611, 8.945], [5.437, 10.82, 4.662], [11.495, 4.606, 2.744], [13.135, 12.673, 2.81], [4.844, 5.844, 8.976], [3.407, 8.5, 1.329], [4.143, 9.625, 9.402], [0.52, 13.617, 1.229], [13.084, 3.992, 7.467], [13.975, 3.384, 0.271], [6.42, 3.301, 2.573], [3.954, 6.95, 12.205], [5.477, 13.262, 13.44], [10.772, 4.609, 12.768], [14.281, 11.444, 8.417]], "Se": [[4.462, 3.32, 3.908], [5.542, 2.609, 7.786], [11.408, 5.272, 6.115], [6.499, 7.663, 8.41], [4.372, 11.858, 11.816], [10.165, 2.759, 3.778], [1.981, 2.321, 6.335], [7.62, 4.896, 5.947], [11.287, 11.834, 6.154], [6.551, 1.079, 1.736], [6.786, 12.082, 2.723], [8.85, 3.098, 12.436], [9.746, 1.631, 8.697], [4.653, 13.94, 5.299], [12.764, 1.181, 5.422], [11.577, 3.279, 0.515], [9.615, 8.64, 6.942], [5.73, 3.966, 11.36], [12.161, 2.961, 11.094], [1.314, 12.027, 14.019], [13.657, 7.081, 1.572], [3.855, 5.91, 6.515], [3.374, 3.186, 14.137], [12.8, 12.922, 9.48], [13.373, 10.295, 2.666], [9.61, 5.451, 9.4], [9.524, 9.692, 3.56], [9.242, 11.43, 9.764], [8.078, 0.585, 5.373], [2.986, 7.363, 9.956], [10.859, 8.618, 0.281], [5.731, 8.58, 0.869], [6.207, 8.321, 4.319], [3.247, 6.331, 2.311], [0.348, 6.412, 5.014], [6.233, 4.788, 0.641], [14.251, 5.582, 8.889], [3.412, 13.88, 8.712]], "Te": [[0.255, 4.98, 12.716], [0.965, 12.796, 6.418], [6.782, 0.289, 10.983], [13.948, 9.204, 7.128], [1.653, 10.8, 10.23], [7.608, 11.393, 13.617], [7.513, 11.245, 6.503], [2.756, 10.449, 2.895], [10.878, 12.911, 1.507], [3.383, 9.663, 6.818], [9.251, 6.314, 2.493], [2.197, 8.649, 13.359], [12.365, 8.855, 10.969], [0.541, 3.367, 2.693], [8.034, 7.265, 12.433], [1.962, 2.931, 10.301], [10.647, 13.965, 12.451], [2.855, 0.138, 2.044], [14.354, 0.978, 13.587]]}}, "run_times": ["melt and quench on a learned NEP in LAMMPS, and an anneal on PET-MAD-S 1.6, 6 runs (100 atoms): 1,042 to 1,518 s each on 4 vCPUs (AMD EPYC).", "r²SCAN+rVV10 relaxation in VASP, 6 runs (100 atoms): 640 to 1,735 s each on 16 vCPUs (AMD EPYC, Intel Xeon).", "r²SCAN response to a field in VASP, 4 runs (100 atoms): 2,322 to 2,820 s each on 16 vCPUs (AMD EPYC).", "r²SCAN+rVV10 force constants in VASP, 4 runs (100 atoms): 576 to 694 s each on 16 vCPUs (AMD EPYC, Intel Xeon).", "r²SCAN+rVV10 elastic constants in VASP, 6 runs (100 atoms): 667 to 1,395 s each on 16 vCPUs (AMD EPYC, Intel Xeon).", "HSE06 levels in VASP, 4 runs (100 atoms): 206 to 282 s each on 16 vCPUs (AMD EPYC).", "r²SCAN optical spectrum in VASP, 4 runs (100 atoms): 440 to 960 s each on 16 vCPUs (AMD EPYC)."]}